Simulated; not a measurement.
{"formula": "TlBaSrYCu2O7", "space_group": "Pm", "property": "magnetic ground state among collinear orders", "method": {"name": "r²SCAN", "program": "dft", "known_error": "On insulators without a U in our tests, it told rightly whether a magnet has a net moment or is an antiferromagnet in 124 of 135, missed measured ordered moments by 0.4 μB on average, and gave an order to 9 of 22 that really have none. Its competing phases and elements may have used any of our builds. Put on one zero, their energies agreed within 0.13 meV per atom in nine of ten, but about one magnetic run in fifty ended in another state."}, "notes": ["The moments are spins alone, and a site's is that within a sphere whose radius is about 0.4 of its atom's shortest bond.", "A label such as Cu1 counts that element's sites, in the structure's order.", "The values with spin–orbit coupling rest on a further run, with no atom moved and the spins started along c. All the others leave it out."], "caution": "Some of these results are doubtful; see the notes after them.", "values": {"magnetic_order": "antiferromagnetic", "kind_of_order_is_decided_in_this_method": true, "net_moment_μB_per_formula_unit": 0.0, "site_moments_μB": {"Cu1": [0.5, -0.5], "Cu2": [0.49, -0.49]}, "with_spin_orbit": {"sizes_of_spin_moments_μB": {"Cu": 0.49}}, "without_it_on_the_same_k_points": {"sizes_of_spin_moments_μB": {"Cu": 0.49}}, "list_of_orders": [{"order": "the ground state's order (spins opposed in all of the Cu1–Cu2 pairs at 3.24 Å, all of the Cu1–Cu1 pairs at 3.82 Å, all of the Cu2–Cu2 pairs at 3.82 Å, all of the Cu1–Cu1 pairs at 3.83 Å and all of the Cu1–Cu2 pairs at 9.07 Å)", "energy_meV_per_magnetic_atom": -61}, {"order": "spins opposed in all of the Cu1–Cu2 pairs at 3.24 Å, all of the Cu1–Cu1 pairs at 3.82 Å, all of the Cu2–Cu2 pairs at 3.82 Å, all of the Cu1–Cu1 pairs at 3.83 Å and none of the Cu1–Cu2 pairs at 9.07 Å", "energy_meV_per_magnetic_atom": -61}, {"order": "spins opposed in none of the Cu1–Cu2 pairs at 3.24 Å, all of the Cu1–Cu1 pairs at 3.82 Å, all of the Cu2–Cu2 pairs at 3.82 Å, all of the Cu1–Cu1 pairs at 3.83 Å and none of the Cu1–Cu2 pairs at 9.07 Å", "energy_meV_per_magnetic_atom": -52}, {"order": "parallel spins on Cu1 with Cu2 opposed (0.2 μB on only half of the Cu)", "energy_meV_per_magnetic_atom": 0}]}, "structure": {"cell": {"a": 3.837, "b": 3.82, "c": 12.285, "beta": 90.15}, "sites": [["Tl", "1a", 0, 0, 0], ["Ba", "1b", 0.4436, 0.5, 0.7865], ["Sr", "1b", 0.4424, 0.5, 0.2033], ["Y", "1b", 0.4417, 0.5, 0.4868], ["Cu", "1a", 0.9405, 0, 0.3536], ["Cu", "1a", 0.9426, 0, 0.6164], ["O", "1a", 0.4404, 0, 0.3689], ["O", "1a", 0.4425, 0, 0.6034], ["O", "1a", 0.9196, 0, 0.1692], ["O", "1a", 0.9328, 0, 0.8298], ["O", "1b", 0.3573, 0.5, 0.0036], ["O", "1b", 0.9415, 0.5, 0.3696], ["O", "1b", 0.9432, 0.5, 0.6032]], "relaxed_in": "r²SCAN", "starting_structure": "a calculated one from the Materials Project"}, "ground_state": {"method": "r²SCAN", "program": "dft", "energy_above_hull_meV_per_atom": 0}, "notes_on_the_results": {"notes": ["By their coarse meshes of k-points, the list's energies can be several meV off.", "Spins are opposed in all of the Cu1–Cu2 pairs at 3.23 Å and in all of the Cu1–Cu1 pairs at 3.82 Å. The spins form (1 1 −2) layers 1.3 Å apart, two up and two down. The pairs that O bridges at over 140° are Cu–O–Cu at 3.82 Å (168 to 170°) and 3.84 Å (169 to 171°), all opposed.", "This is the lowest state found from 19 collinear starts. The list's distances and energies, per Cu, are from rougher runs with fewer k-points, on the structure relaxed from parallel spins. With the two compared states relaxed and with the full k-points, this state lies 59 meV per Cu below the state without moments. The list leaves out further states, from −52 up. In the list, the states at −52 and 0 are metals.", "Without a U, the gap in r²SCAN of a compound with moments on an open d shell can be several times too narrow."]}}